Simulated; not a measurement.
{"formula": "Sr2CuO4", "space_group": "I4/mmm", "property": "Bader charges", "method": {"name": "r²SCAN, with Bader's analysis of the density", "program": "our DFT code", "known_error": "In our tests on over 100 crystals, our DFT code's and VASP's mean charges of an element differed by 0.01 e in the median, and by about 0.3 e at most, in perchlorates, where our DFT code's match a calculation with all the electrons."}, "notes": ["Sites are numbered by element in the order of the structure's list, and are given only where an element's atoms differ by 0.05 e or more.", "A Bader charge is not an oxidation state: in a salt it's usually smaller, and in an alloy it also counts how the atoms share the space.", "Our own script averages the atoms' charges, and gives any maximum of the density on a bond between two like atoms of a non-metal or metalloid to those atoms.", "Electrons between the atoms, as in an electride, count as an atom's unless the density has a maximum there."], "caution": "The crystal's structure or ground state is in some doubt; see the notes after the results.", "structure": {"cell": {"a": 3.847, "c": 12.261}, "sites": [["Sr", "4e", 0, 0, 0.3592], ["Cu", "2a", 0, 0, 0], ["O", "4c", 0, 0.5, 0], ["O", "4e", 0, 0, 0.156]], "relaxed_in": "r²SCAN", "starting_structure": "a calculated one from the Materials Project"}, "values": {"mean_charges_e": {"Sr": 1.6, "Cu": 1.44, "O": -1.16}, "charges_of_unlike_sites_e": {"O1": -1.1, "O2": -1.21}, "mean_basin_volumes_Å3": {"Sr": 15.9, "Cu": 6.9, "O": 13.0}}, "ground_state": {"method": "r²SCAN", "program": "our DFT code", "energy_above_hull_meV_per_atom": 33, "magnetic_order": "none"}, "notes_on_the_results": {"notes": ["The remaining notes are on the crystal's structure and ground state.", "By the formula's charges, there are holes on its Cu or its anions, which r²SCAN may spread too far. So the real crystal may have moments or a gap, as most other salts with such holes do in our calculations."]}, "run_times": {"this_property": ["Our DFT code, r²SCAN single point with Bader charges (7 atoms, 972 k-points): 11 s on 4 vCPUs (AMD EPYC)."]}}